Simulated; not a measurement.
{"formula": "Ba2BiSb2", "space_group": "P4/mbm", "property": "electric field gradients and quadrupole couplings", "method": {"name": "r²SCAN+rVV10", "program": "dft", "known_error": "In our tests on 74 crystals, 83 quadrupole couplings of various elements lay typically 10% from the measured ones, and within 25% four times in five, though small ones can be far off."}, "notes": ["The gradients are for atoms at rest. Vzz is the tensor's principal value of largest size. A coupling is the size of eQVzz/h, for the isotope's tabulated quadrupole moment Q (Stone, IAEA, INDC(NDS)-0833, 2021, and for Bi arXiv:2503.19488). The gradients are calculated with harder PAW data than usual, which can change the gradients at elements other than Bi by about a tenth.", "Spin–orbit coupling is left out, which can move the gradients at and beside Bi and Sb. In our tests it moved some heavy elements' by next to nothing, and Bi's in Bi₂Se₃ by over half."], "caution": "Some of these results are doubtful; see the notes after them.", "structure": {"cell": {"a": 8.479, "c": 5.059}, "sites": [["Ba", "4g", 0.1776, 0.6776, 0], ["Bi", "2b", 0, 0, 0.5], ["Sb", "4h", 0.3767, 0.8767, 0.5]], "relaxed_in": "r²SCAN+rVV10", "starting_structure": "a calculated one from the Alexandria database"}, "values": {"sites": {"Ba": {"Vzz_1e21_V_per_m2": 5.64, "asymmetry": 0.06, "isotope": "137Ba", "quadrupole_coupling_size_MHz": 32.2, "highest_NQR_line_MHz": 16.1}, "Bi": {"Vzz_1e21_V_per_m2": -111, "asymmetry": 0.0, "Vzz_axis": "along c", "isotope": "209Bi", "quadrupole_coupling_size_MHz": 1129, "highest_NQR_line_MHz": 188}, "Sb": {"Vzz_1e21_V_per_m2": -39.8, "asymmetry": 0.45, "isotope": "121Sb", "quadrupole_coupling_size_MHz": 522, "highest_NQR_line_MHz": 151}}}, "ground_state": {"method": "r²SCAN+rVV10", "program": "dft", "energy_above_hull_meV_per_atom": 54, "magnetic_order": "none"}, "notes_on_the_results": {"notes": ["By Löwdin's projections, Bi's p orbital along the axis of Vzz holds 1.44 electrons, and the two across it 0.91 each on average. These counts move charge from anions to cations, so they compare only between sites with like neighbours, and to about 0.03 electron. In our tests such counts followed large changes of a gradient, but not always those of about 10%.", "At Ba and Sb, a coarser mesh of k-points may change the gradient by up to a quarter, or by 0.04 × 10²¹ V/m² where it is small.", "The remaining notes are on the crystal's structure and ground state.", "The crystal lies 54 meV per atom above another structure of this formula, a measured one (COD 4311687) in space group Immm."]}, "run_times": {"this_property": ["r²SCAN+rVV10 single point with electric field gradients, 2 runs (10 atoms, 800 eV cutoff): 39 s (1,078 k-points) and 49 s (512 k-points) on 16 vCPUs.", "r²SCAN+rVV10 single point (10 atoms, 250 k-points): 45 s on 4 vCPUs (Intel Xeon).", "Together these used 26 vCPU-minutes."]}}